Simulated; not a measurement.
{"step": "Ti(CH3CH(CH3)O)3(NH)* + H* → Ti(CH3CH(CH3)O)2(NH)* + CH3CH(CH3)OH*", "face": "TiN(100)", "about": "Part of a network of reactions for the thermal atomic layer deposition of TiN on itself. The slab was cut from the crystal at rev-vdW-DF2's lattice (a = 4.230 Å), and is 6.4 Å thick, with its lowest 50% of atoms held and N and Ti outermost. In rev-vdW-DF2 it had the lowest surface energy of 6 endings with the film's own formula, of 6 low-index faces that aren't polar, each in its smallest cell. In rev-vdW-DF2's tests of this slab with Cl, CO and an adatom, a finer k-mesh than the energies' moved an energy of adsorption by up to 0.03 eV (1.4%), a wider cell (where the site was the same) by 0.010 eV (0.5%), and more held layers by 0.12 eV (6.2%), where the percentages are of those energies' mean size. Its low work function can bring the program's warning of density in the vacuum, but 7.5 Å more vacuum moved the energies of NH₃, NH₂ and Br by under 0.001 eV (0.1% of their binding). Vibrations are taken on a rigid slab, so by the reduced mass the stretch of a bond to one of its N, other than H's, can be a quarter or more too low.", "method": "Plane-wave PAW DFT in our DFT code. rev-vdW-DF2 made the structures and vibrations, from starts that learned potentials proposed, and r²SCAN+rVV10, optB88-vdW and RPBE are single points on those structures. optB88-vdW is close kin to rev-vdW-DF2, so their agreement shows little, and RPBE has no dispersion, so it binds large fragments too weakly. A star marks what is adsorbed. Each fragment is alone in its cell on a clean face, where a film that grows is crowded and rough. Energies are electronic, with no zero-point energy unless they say so. The slab is Ti60N60, with its lowest 60 atoms held, in a cell of 1.34 nm² by 25 Å, with a dipole correction. Its k-mesh is 2×2 shifted for structures and 2×2 shifted for energies, which are extrapolated from a Gaussian smearing of 0.2 eV. Each energy had a search for lower electronic states. rev-vdW-DF2's also tested for a magnet, and the other methods have spin only where it found one. Wavenumbers are with the slab held still, so by the reduced mass the stretch of a bond to one of its atoms is too low, by up to about half where that atom is much the lighter. Reactants and products are each at their lowest found, and apart, from runs that aren't among those timed here. Atoms count as bonded within 1.22 times the sum of their covalent radii plus 0.1 Å, and hollows of different stacking aren't told apart.", "search": "The learned potential PET-MAD began 18 scans and 40 guesses with the bonds half made, and refined the lowest. Another learned potential climbed from 32 copies of the lowest tops. DFT tried 2 of the lowest paths, and a lower one may exist. Moves between sites and conformers are taken to be faster than the step. One calculator jumped between all these structures, which is the likely cause of any warning on its trajectory's energy.", "known_errors": ["Against 15 barriers of small molecules on Ru, Rh, Ir and NiAl, derived from measurements (three are those of functionals that match molecular beams, one of them RPBE), the mean absolute error was 0.41 eV (46% of the mean size) in rev-vdW-DF2, 0.50 (55%) in r²SCAN+rVV10, 0.35 (39%) in optB88-vdW and 0.16 (18%) in RPBE. On average rev-vdW-DF2 put the 7 from the gas 0.56 eV (77%) too low, the 5 splittings on the surface 0.29 eV (31%) too low and the 3 recombinations 0.28 eV (22%) too high. In rev-vdW-DF2, 29 differences between them of over 0.2 eV (0.87 on average) were 58% off, and 86% had the right sign. So rev-vdW-DF2 missed our pass mark (0.2 eV and 25%, with differences under 50% off and 85% right in sign). RPBE met it. Trends between faces are barely tested. No measured case had a halogen, a precursor or a large ligand, or was on Mo or a silicide.", "In all 26 whole reactions that were checked against tabulated enthalpies (of metal halides, carbonyls and RuO₄), all four methods put the way from the gaseous precursor to the film too far uphill, by a mean 1.6 to 1.9 eV a molecule (47% to 57% of the mean size). Their spread doesn't show this error, and how it's shared among the steps is unknown.", "A random 162 steps were searched again on PET-MAD alone, about three times as hard and from another seed. In rev-vdW-DF2 its top was over 0.1 eV lower (about 14% of a typical barrier) in 24, and that much higher in 11. Only 10 of the lower ones were converged saddles that lead to the products, and those were at most 0.5 eV lower.", "As a test of the program alone, VASP made r²SCAN+rVV10 single points on the same structures for 1099 steps of smaller fragments without spin. Its barriers differed from our DFT code's by a mean 0.004 eV (0.6% of their mean size), and by at most 0.03."], "outcome": "The top is a saddle that was converged on DFT's forces, with a negative curvature along its mode. DFT relaxations from its two sides gave the structures before and after it. Those could stop at 0.05 eV/Å, so either may be a shelf and no true minimum. It's the highest point of a path of several stages, not all of which DFT followed.", "top_above_the_reactants_eV": {"rev-vdW-DF2": 1.27, "r²SCAN+rVV10": 1.63, "optB88-vdW": 1.42, "RPBE": 0.93, "range": "0.70 eV, 53% of their mean size (0.36 eV without RPBE)"}, "reaction_energy_eV": {"rev-vdW-DF2": 1.14, "r²SCAN+rVV10": 1.51, "optB88-vdW": 1.36, "RPBE": 0.5, "range": "1.01 eV, 90% of their mean size (0.37 eV without RPBE)", "signs": "agree"}, "rates": {"about": "By transition-state theory, at kT/h over the highest in free energy of the top and the two sides, with no tunnelling, diffusion or count of equivalent paths. Where two fragments meet, a constant is per site, and is to be multiplied by both coverages. The adsorbate's atoms vibrate harmonically on a rigid slab, with imaginary modes and those under 50 cm⁻¹ raised to that, which understates the entropy of what is loosely bound.", "°C": [200, 300, 400], "forward": {"rev-vdW-DF2_zero_point_change_to_the_top_eV": 0.16, "rev-vdW-DF2_prefactor_over_the_top_at_300_°C_per_s": "2.1e+13", "log10_rate_constant_per_s": {"rev-vdW-DF2": [-1.9, 0.8, 2.6], "r²SCAN+rVV10": [-5.8, -2.4, -0.1], "optB88-vdW": [-3.5, -0.6, 1.5], "RPBE": [1.7, 3.7, 5.2], "range": [7.5, 6.1, 5.3], "range_without_RPBE": [3.9, 3.2, 2.7]}}, "backward": {"rev-vdW-DF2_zero_point_change_to_the_top_eV": 0.0, "rev-vdW-DF2_prefactor_over_the_top_at_300_°C_per_s": "2.6e+11", "log10_rate_constant_per_s": {"rev-vdW-DF2": [10.1, 10.3, 10.4], "r²SCAN+rVV10": [10.1, 10.3, 10.5], "optB88-vdW": [10.8, 10.9, 11.0], "RPBE": [6.8, 7.6, 8.2], "range": [4.0, 3.3, 2.8], "range_without_RPBE": [0.7, 0.6, 0.6]}}}, "in_rev-vdW-DF2": {"apart": {"Ti(CH3CH(CH3)O)3(NH)*": "Ti to 1 N and 4 Ti; O to 1 Ti (×3); N to 1 Ti", "H*": "H to 1 Ti", "Ti(CH3CH(CH3)O)2(NH)*": "Ti to 1 N and 4 Ti; O to 1 Ti (×2); N to 1 Ti", "CH3CH(CH3)OH*": "O to 1 Ti"}, "along_the_path": {"before": {"eV_against_the_top_on_the_structures_mesh": -0.52, "parting_Ti1–O12_Å": 2.27, "forming_O12–H37_Å": 0.99, "bonded": "Ti to 1 N and 4 Ti; O to 1 Ti (×3); N to 1 Ti"}, "top": {"eV_against_the_top_on_the_structures_mesh": 0.0, "parting_Ti1–O12_Å": 3.71, "forming_O12–H37_Å": 0.99, "bonded": "Ti to 1 N and 4 Ti; O to 1 Ti (×2); N to 1 Ti"}, "after": {"eV_against_the_top_on_the_structures_mesh": -0.23, "parting_Ti1–O12_Å": 4.71, "forming_O12–H37_Å": 0.98, "bonded": "Ti to 1 N and 4 Ti; O to 1 Ti (×3); N to 1 Ti"}}, "at_the_top": {"bonds_to_the_slab_Å": {"Ti1–N(s)": [1.94], "Ti1–Ti(s)": [2.76, 2.86, 3.02, 3.27], "O23–Ti(s)": [2.17], "O34–Ti(s)": [2.33], "N35–Ti(s)": [2.17]}, "own_bonds_Å": {"C2–C6": 1.52, "C6–C8": 1.52, "C6–O12": 1.45, "C13–C17": 1.52, "C17–C19": 1.52, "Ti1–O23": 1.93, "C17–O23": 1.43, "C24–C28": 1.53, "C28–C30": 1.53, "Ti1–O34": 2.0, "C28–O34": 1.44, "Ti1–N35": 1.83}, "bader_charge_e": -0.59, "bader_charges_e": {"Ti1": 1.83, "C2": 0.02, "C6": 0.48, "C8": 0.01, "O12": -1.12, "C13": 0.0, "C17": 0.52, "C19": 0.02, "O23": -1.15, "C24": 0.01, "C28": 0.51, "C30": 0.01, "O34": -1.19, "N35": -1.34}, "work_function_eV": {"clean": 3.18, "with_it": 2.53}, "d_band_centre_of_the_bonded_atoms_when_clean_eV": 0.79, "largest_move_of_a_slab_atom_Å": 0.23, "wavenumbers_cm-1": "44i 45 46 62 64 67 75 85 89 100 109 130 137 163 169 177 192 199 220 231 241 243 267 278 283 288 296 335 364 369 398 405 424 440 448 477 503 542 550 567 620 739 799 812 828 892 895 904 907 911 916 923 926 935 1069 1095 1098 1105 1114 1121 1145 1147 1151 1247 1279 1295 1307 1318 1327 1330 1332 1343 1348 1351 1351 1366 1416 1422 1428 1430 1431 1433 1436 1438 1445 1448 1455 1456 2798 2827 2909 2910 2919 2923 2926 2930 2933 2979 2989 2990 2994 2999 2999 3002 3005 3008 3011 3022 3033 3389 3436", "structure_Å": "Ti1 0.00 0.00 1.95; C2 4.17 3.39 3.90; H3 4.13 4.13 4.72; H4 4.60 2.46 4.30; H5 4.86 3.78 3.12; C6 2.79 3.16 3.31; H7 2.40 4.11 2.91; C8 1.80 2.58 4.30; H9 0.82 2.41 3.82; H10 1.65 3.27 5.15; H11 2.16 1.62 4.71; O12 2.89 2.31 2.14; C13 -2.16 -1.25 4.19; H14 -3.00 -1.60 4.81; H15 -1.24 -1.28 4.80; H16 -2.34 -0.21 3.88; C17 -2.00 -2.14 2.96; H18 -2.94 -2.07 2.36; C19 -1.75 -3.59 3.34; H20 -2.61 -3.99 3.90; H21 -0.86 -3.68 3.97; H22 -1.61 -4.21 2.44; O23 -0.93 -1.68 2.13; C24 2.26 -2.73 3.16; H25 2.95 -3.11 2.39; H26 2.49 -3.27 4.10; H27 1.22 -2.95 2.86; C28 2.47 -1.23 3.35; H29 1.93 -0.92 4.27; C30 3.95 -0.90 3.51; H31 4.50 -1.21 2.61; H32 4.11 0.18 3.68; H33 4.37 -1.44 4.37; O34 1.92 -0.47 2.25; N35 -1.20 1.36 2.18; H36 -1.60 2.15 2.69; H37 2.81 1.35 2.35; Ti(s) -0.92 -1.67 -0.04; Ti(s) 1.34 2.13 -0.13; Ti(s) 2.09 -0.89 -0.04; Ti(s) -1.65 1.37 0.06; N(s) 0.21 0.21 0.03"}}, "notes": ["Whatever has over nine atoms other than H is in a wider cell than the rest. Each energy is taken against its own cell's clean slab."], "run_times": ["a search for a fragment's poses with the learned potential PET-MAD (156 atoms): 1,812 s on 16 vCPUs (Intel Xeon).", "a search for a step's saddles with the learned potential PET-MAD (157 atoms): 3,784 s on 16 vCPUs (Intel Xeon).", "rev-vdW-DF2 search for a saddle and its ends in our DFT code, with the learned potential PET-MAD choosing the steps (157 atoms): 2,457 s on 16 vCPUs (AMD EPYC).", "rev-vdW-DF2 relaxation of a slab in our DFT code (120 atoms): 53 s on 16 vCPUs (AMD EPYC).", "rev-vdW-DF2 single point on a slab in our DFT code, with a search for lower electronic states, 3 runs (120 to 157 atoms): 85 to 949 s each on 16 vCPUs (AMD EPYC, Intel Xeon).", "r²SCAN+rVV10 single point on a slab in our DFT code, with a search for lower electronic states, 2 runs (120 to 157 atoms): 249 to 297 s each on 16 vCPUs (Intel Xeon).", "optB88-vdW single point on a slab in our DFT code, with a search for lower electronic states, 2 runs (120 to 157 atoms): 58 to 63 s each on 16 vCPUs (AMD EPYC).", "RPBE single point on a slab in our DFT code, with a search for lower electronic states, 2 runs (120 to 157 atoms): 45 to 48 s each on 16 vCPUs (AMD EPYC, Intel Xeon).", "searches for saddles and their ends with a learned potential, and not DFT (157 atoms): 32 s on one shared H100.", "rev-vdW-DF2 force constants of an adsorbate by finite differences in our DFT code, 7 runs (157 atoms): 776 to 1,956 s each on 16 vCPUs (AMD EPYC, Intel Xeon)."]}